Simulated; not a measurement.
{"formula": "Na4CeO4", "space_group": "C2/m", "property": "Bader charges", "method": {"name": "r²SCAN, with Bader's analysis of the density", "program": "our DFT code", "known_error": "In our tests on over 100 crystals, our DFT code's and VASP's mean charges of an element differed by 0.01 e in the median, and by about 0.3 e at most, in perchlorates, where our DFT code's match a calculation with all the electrons."}, "notes": ["A Bader charge is not an oxidation state: in a salt it's usually smaller, and in an alloy it also counts how the atoms share the space.", "Our own script averages the atoms' charges, and gives any maximum of the density on a bond between two like atoms of a non-metal or metalloid to those atoms.", "The remaining notes are on the crystal's structure and ground state.", "The gap in r²SCAN is typically 20 to 30% too narrow, by our tests."], "values": {"mean_charges_e": {"Na": 0.85, "Ce": 2.24, "O": -1.41}, "mean_basin_volumes_Å3": {"Na": 9.4, "Ce": 16.1, "O": 19.7}}, "structure": {"cell": {"a": 11.368, "b": 3.52, "c": 8.16, "beta": 121.89}, "sites": [["Na", "4i", 0.2049, 0, 0.8192], ["Na", "4i", 0.3653, 0, 0.6024], ["Ce", "2a", 0, 0, 0], ["O", "4i", 0.1996, 0, 0.2775], ["O", "4i", 0.4247, 0, 0.109]], "relaxed_in": "r²SCAN", "starting_structure": "a calculated one from the Alexandria database"}, "ground_state": {"method": "r²SCAN", "program": "our DFT code", "energy_above_hull_meV_per_atom": 10, "magnetic_order": "none"}, "notes_on_the_results": {"notes": ["The basins leave out 4% of the cell, where the density is under 0.001 electrons per bohr³."]}, "run_times": {"this_property": ["Our DFT code, r²SCAN single point with Bader charges (9 atoms, 288 k-points): 42 s on 4 vCPUs (Intel Xeon)."]}}